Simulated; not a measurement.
{"formula": "ZnBeSe2", "space_group": "I-42d", "property": "point defect", "of": {"defect": "Li on Be's site"}, "method": {"name": "r²SCAN supercell at one k-point, searched from several starting structures in PBEsol, corrected for its size, and set against HSE06's band edges", "program": "VASP 6.6.1, with our DFT code for the band edges and the permittivity, and pydefect 0.10.1 for the correction", "known_error": "Twenty-four acceptors' levels were 0.26 eV from measured ones on average, and mostly too deep, and localised holes were up to 0.8 eV too deep; formation energies were 0.5 eV off for Schottky and Frenkel pairs, nearly all in halides, and a like calculation of neutral oxygen vacancies was 0.8 eV off."}, "notes": ["Charges from +1 to −1 were calculated, in a supercell of 48 atoms whose images lie 10.1 Å apart. There, at one mean-value k-point, away from Γ, VASP relaxed eight defect structures with PBEsol, and then, with r²SCAN, the best at each charge that the defect held. A relaxation stops, often at its first step in the second functional, once it is predicted to gain under 4 meV more in the first or 8 meV in the second, and that gain is counted. One that runs out of steps may have up to 50 meV left. The size correction (after Kumagai and Oba) uses a static permittivity of 8.6 to 8.7 by axis.", "The remaining notes are on the crystal's structure and ground state.", "The gap in r²SCAN is typically 20 to 30% too narrow, by our tests."], "caution": "Some of these results are doubtful; see the notes after them.", "values": {"host_band_gap_eV": 3.61, "stable_charges": [0, -1], "further_charges_may_be_stable": true, "transition_levels": [{"charges": "0/-1", "above_valence_band_eV": 0.23, "below_conduction_band_eV": 3.38}], "formation_energy_with_fermi_level_at_valence_band_top_eV": {"0": 1.31, "-1": 1.54}, "formation_energy_with_fermi_level_in_mid_gap_eV": -0.27, "growth_for_these_energies": {"favours_the_defect": "most", "chemical_potentials_from_elements_at_0_K_eV": {"Li": -2.14, "Be": -1.88}, "in_equilibrium_with": ["the phases into which the crystal would decompose, in its place", "elemental Se", "solid BeSe from the Materials Project", "solid Li₂Se from the Materials Project"]}, "unpaired_electrons": {"0": 1, "-1": 0}}, "structure": {"cell": {"a": 5.434, "c": 10.711}, "sites": [["Zn", "4a", 0, 0, 0], ["Be", "4b", 0, 0, 0.5], ["Se", "8d", 0.2815, 0.25, 0.125]], "relaxed_in": "r²SCAN", "starting_structure": "a calculated one, made by putting other elements into a structure from the Materials Project or the Crystallography Open Database and relaxing it with the learned potential PET-OMat"}, "ground_state": {"method": "r²SCAN", "program": "our DFT code", "energy_above_hull_meV_per_atom": 10, "magnetic_order": "none"}, "notes_on_the_results": {"notes": ["Aligned by the mean electrostatic potential, HSE06's valence-band top lies 0.34 eV below r²SCAN's, and its conduction-band bottom 0.11 eV above r²SCAN's, whose gap is 3.16 eV with the supercell's settings. Unless it is said below, a deep level stays put while those edges move, so its depth changes by that edge's shift.", "At the level (0/−1) the hole is localised on a pair of Se that were 3.82 Å apart, though it is at the point of spreading. Its energy is taken from the orbital that it empties, in the distorted cell with that orbital filled, since r²SCAN would spread it out, and moves with the valence-band top from r²SCAN to HSE06. In our tests holes that spread this far over their neighbours came out 0.2 to 0.3 eV too deep in a cell of the usual size. So this acceptor may really be shallow. It isn't known whether the defect can turn positive, since no starting structure put a second hole into the first one's distortion.", "At a charge of −1, it has 4 Se at 2.40 Å, where Be had 4 Se at 2.25 Å. At a charge of 0 the defect has the localised hole. It is shared by two Se, which close from 3.82 to 3.60 Å and hold 36% and 17% of its orbital.", "These energies put the crystal 10 meV per atom above its competing phases of other formulas, which is within the functional's error, so it is taken as level with them, which narrows the chemical potentials' range or fixes them.", "The following capture's numbers are only for information, and aren't settled, since the carrier is loosely trapped, and in GaN such a one's emission came out 0.8 eV too low. At a charge of 0 the defect can capture an electron from the conduction-band bottom, which frees 3.38 eV. The atoms then move, by 4.0 amu^½ Å in mass-weighted distance, and give 0.56 eV to phonons, so the emission peaks at 2.82 eV. Of that relaxation, 0.10 eV is the correction for the cell's size, mostly for the ions' polarisation beyond it. The motion and its forces are only those within the cell. By the forces that set off that motion, the phonons' mean energy is 33 meV, and so the Huang–Rhys factor is 17. That makes the band 0.32 eV wide at half its height in the cold, and 0.43 eV at 300 K. The two states' parabolas cross 3.5 eV up, which is the classical barrier to capture without light. Any error in HSE06's gap passes into these energies.", "With the Fermi level less than 2.07 eV below the conduction-band bottom its energy is below zero, so it would form until it had pushed the Fermi level back.", "Only the nearest neighbours are listed, so longer bonds may be left out. HSE06 often makes so wide a gap too narrow, by a few tenths of an eV or, in the widest, by over 2 eV, so levels may lie further from one edge or both than is given, and one just inside the true gap may be missed. The edges' error also passes into the formation energies of charged states, and of those with a shallow or localised carrier."]}, "run_times": {"this_property": ["Our DFT code, r²SCAN single point (8 atoms, 75 k-points): 7 s on 4 vCPUs (AMD EPYC).", "Our DFT code, HSE06 single point with band energies (8 atoms, 32 k-points, bands at 1 k-point): 26 s on 16 vCPUs (AMD EPYC).", "Our DFT code, r²SCAN single point with band energies (8 atoms, 147 k-points, bands at 4 k-points): 8 s on 4 vCPUs (AMD EPYC).", "Our DFT code, r²SCAN DFPT Γ-point phonons, permittivity and Born charges with their ground state (8 atoms, 75 k-points, further k-points of its own for the field's response): 17 s on 16 vCPUs (AMD EPYC).", "pydefect, finite-size charge corrections, 10 runs: 2 to 3 s each on 4 vCPUs, summing to 21 s.", "Its runs, timed or not, include those on the perfect crystal, and any on an element, but not those behind its hull of competing phases."]}}